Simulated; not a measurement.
{"formula": "Mg6FeVO8", "space_group": "Cmmm", "property": "electronic permittivity and Born charges", "method": {"name": "HSE06 perturbation theory, with the ions held, on the structure from r²SCAN+U (U = 2.5 eV on Fe and 1 eV on V), in its magnetic order", "program": "dft", "known_error": "In our tests of HSE06 on 15 magnetic insulators, beside four in which it gave no value or didn't finish, the electronic permittivity was typically 6% from the measured one, and no crystal's mean error was much over 10%, except in two compounds of Eu, whose values were 20 and 51% too high."}, "notes": ["The indices and the reflectance, at normal incidence, hold well below the gap and above the vibrations, and the polarisability is by Clausius and Mossotti's relation. A single permittivity is a mean over directions, and the single index and the reflectance follow from the mean electronic permittivity. The principal indices are listed lowest first, and the birefringence is their spread.", "Tensors have x along a and y in the plane of a and b, and a Born tensor is that of the atom at its site's listed position, with a row for each direction of the field. An element's sites are numbered in the structure's order.", "The structure's stability wasn't tested in HSE06.", "The remaining notes are on the crystal's structure and ground state.", "In our tests on oxides, the gap in r²SCAN with a U missed measured ones by 0.5 eV on average, and was about as often too wide as too narrow.", "r²SCAN+U can choose the wrong magnetic order, or give one to a crystal that really has none.", "With a U, an order of the d orbitals can distort a crystal far more than it really does."], "caution": "The crystal's structure or ground state is in some doubt; see the notes after the results.", "structure": {"cell": {"a": 5.977, "b": 6.002, "c": 8.529}, "sites": [["Mg", "2a", 0, 0, 0], ["Mg", "2d", 0, 0, 0.5], ["Mg", "8m", 0.25, 0.25, 0.2504], ["Fe", "2b", 0.5, 0, 0], ["V", "2c", 0.5, 0, 0.5], ["O", "4e", 0.25, 0.25, 0], ["O", "4f", 0.25, 0.25, 0.5], ["O", "4k", 0, 0, 0.2495], ["O", "4l", 0, 0.5, 0.2507]], "relaxed_in": "r²SCAN+U (U = 2.5 eV on Fe and 1 eV on V)", "starting_structure": "a calculated one from the Materials Project"}, "values": {"electronic_permittivity": 3.48, "refractive_index": 1.86, "principal_refractive_indices": [1.856, 1.864, 1.874], "birefringence": 0.018, "reflectance_below_the_gap": 0.091, "electronic_polarisability_Å3_per_formula_unit": 16.5, "electronic_permittivity_tensor": [[3.51, 0, 0], [0, 3.48, 0], [0, 0, 3.44]], "born_charges_e": [{"site": "Mg1", "mean": 2.04, "tensor": [[2.06, 0, 0], [0, 2.02, 0], [0, 0, 2.02]]}, {"site": "Mg2", "mean": 2.06, "tensor": [[2.12, 0, 0], [0, 2.12, 0], [0, 0, 1.95]]}, {"site": "Mg3", "mean": 2.05, "tensor": [[2.03, -0.06, 0], [-0.05, 2.04, 0], [0, 0, 2.09]]}, {"site": "Fe", "mean": 2.21, "tensor": [[2.32, 0, 0], [0, 2.25, 0], [0, 0, 2.06]]}, {"site": "V", "mean": 1.76, "tensor": [[1.75, 0, 0], [0, 1.75, 0], [0, 0, 1.77]]}, {"site": "O1", "mean": -2.12, "tensor": [[-2.33, 0.36, 0], [0.32, -2.19, 0], [0, 0, -1.85]]}, {"site": "O2", "mean": -1.99, "tensor": [[-2.15, 0.49, 0], [0.49, -2.16, 0], [0, 0, -1.65]]}, {"site": "O3", "mean": -2.0, "tensor": [[-1.99, 0, 0], [0, -2.0, 0], [0, 0, -2.0]]}, {"site": "O4", "mean": -2.03, "tensor": [[-1.71, 0, 0], [0, -1.8, 0], [0, 0, -2.59]]}]}, "ground_state": {"method": "r²SCAN+U", "program": "dft", "energy_above_hull_meV_per_atom": 64, "magnetic_order": "antiferromagnetic"}, "notes_on_the_results": {"notes": ["The remaining notes are on the crystal's structure and ground state.", "The crystal's structure is within 0.1 Å of space group P4/mmm.", "The crystal's relaxation began in space group P4/mmm with 16 atoms in the primitive cell, and didn't keep that symmetry.", "Another structure of this formula, one from the Materials Project in space group P4/mmm too but with its atoms arranged differently, lies 6 meV per atom below the crystal.", "The lowest calculated mixture of competing phases rests on the fitted energy of Fe, with which that metal's compounds are usually off by 0.1 eV for each of its atoms, and seldom by over 0.3. Alloys and other metal-rich compounds of Fe are left out in r²SCAN+U, and one of them might lower the mixture."]}, "run_times": {"this_property": ["HSE06 single point (32 atoms, 18 k-points, spin-polarised): 4.5 min on 16 vCPUs (Intel Xeon).", "HSE06 DFPT permittivity and Born charges with their ground state (32 atoms, 18 k-points, further k-points of its own for the field's response, spin-polarised): 4.9 min on 32 vCPUs (Intel Xeon).", "Together these used 3.8 vCPU-hours."]}}